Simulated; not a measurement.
{"formula": "Sc2Rh5Ga", "space_group": "Pbam", "property": "optical response and colour of a metal", "method": {"name": "r²SCAN", "program": "dft", "known_error": "In our tests on 21 metals, its reflectance near 633 nm missed the measured one by 4 percentage points in the median, but by 19 to 28 in copper, TiN and AuAl₂, and in an earlier test by 38 in VN."}, "notes": ["The spectrum is that of independent particles, without local fields or spin–orbit coupling. The free electrons' damping isn't calculated, but taken as 0.1 eV. The transitions between bands are smeared by 0.1 eV, and their lifetimes, which would smooth peaks and dips, are left out.", "A reflectance is a flat surface's at normal incidence, and the colour is that of its mirror reflection in daylight. They and ε are means over polarisations. The film is free-standing and has that mean ε, and the sunlight is AM1.5G. The sphere is far smaller than the wavelength, and a value for a range is a mean over photon energy. The dip is the lowest clear local minimum from 390 to 750 nm, and its place is only rough.", "The lowest plasmon is taken as the first energy at which ε₁ rises through zero with an ε₂ under 2, or under 5 if that zero is sharp. The strongest peak of energy loss can lie far higher. Over 8 eV ε₁ often grazes zero, so the plasmon can be many eV wide, and another zero could have counted. Its energy hasn't been tested against measurement."], "structure": {"cell": {"a": 5.434, "b": 10.742, "c": 4.064}, "sites": [["Sc", "4g", 0.1842, 0.1384, 0], ["Rh", "2b", 0, 0, 0.5], ["Rh", "4g", 0.1879, 0.3906, 0], ["Rh", "4h", 0.0678, 0.7497, 0.5], ["Ga", "2d", 0, 0.5, 0.5]], "relaxed_in": "r²SCAN", "starting_structure": "a calculated one from the Alexandria database"}, "values": {"unscreened_plasma_energy_of_free_electrons_eV": 3.13, "least_unscreened_plasma_energy_over_polarisations_eV": 2.97, "polarisation_of_plasmon_and_onset": "none, as they are those of the mean ε", "lowest_plasmon_eV": 11.2, "interband_onset_eV": null, "reflectance_percent": {"450 nm": 55, "550 nm": 50, "633 nm": 47, "650 nm": 47}, "permittivity_at_633_nm": {"ε1": 5.6, "ε2": 17}, "dip_in_reflectance": {"wavelength_nm": 650, "reflectance_percent": 46}, "interband_ε2": {"0.5 eV": 116, "0.75 eV": 73, "1 eV": 44, "1.25 eV": 26, "1.5 eV": 20, "2 eV": 17, "3 eV": 20, "5 eV": 9.8}, "colour_CIELAB": {"L*": 76, "a*": -1, "b*": -5, "C*": 5}, "sunlight_absorbed_by_an_opaque_piece_percent": 41, "daylight_through_a_10_nm_film_percent": 22, "width_of_hyperbolic_range_eV": 0.0, "absorption_of_a_small_sphere_in_water_um2_per_um3": {"400 to 700 nm": 11, "700 to 1350 nm": 5.9}, "mean_interband_ε2_from_800_to_2500_nm": 50}, "ground_state": {"method": "r²SCAN", "program": "dft", "energy_above_hull_meV_per_atom": 22, "magnetic_order": "none"}, "notes_on_the_results": {"notes": ["The free electrons' plasma energy is 3.13 eV (3.3 along a, 3.0 along b and 3.1 along c). The mean ε₁ first rises through zero at 1.74 eV, but with an ε₂ of 17 that is too damped to count as a plasmon. The lowest zero that is sharp, or has little loss, is the plasmon at 11.20 eV.", "Up to 8 eV, the mean ε₂ of the transitions between bands has a local peak of 24 at 2.6 eV. It is already over 1 at 0.3 eV, the lowest energy that is looked at, so no onset is given. A clear window, in which it stays under 1 just above the plasmon, is looked for only where the plasmon lies under 5 eV.", "At 633 nm, depending on the polarisation, it reflects 49% along a, 46% along b and 45% along c, a contrast of 3 points by the unrounded values.", "Between 0.5 and 5 eV, a small sphere of it in water absorbs with its most prominent peak at 1.80 eV, where its cross-section for each volume is 11 μm² per μm³ and ε is 2.1 + 16i for the polarisation that absorbs most. By 5 eV that cross-section has risen further, to 53. The sphere's plasmon needs ε₁ near −3.5 and a small ε₂.", "From 3.32 eV to 3.88 eV, ε₁ is negative for one polarisation and positive for another, and that is the widest of several such stretches. But to count as hyperbolic it has to be larger in size than ε₂ in both, and no such range is 0.05 eV wide. Within that stretch it comes nearest at 3.48 eV, where ε is −1.2 + 13i along a, −0.22 + 16i along b and 1.5 + 16i along c."]}, "run_times": {"this_property": ["r²SCAN single point with independent-particle optics (16 atoms, 240 k-points, 120-point k-mesh for the optics, 265 bands, k·p interpolation between the k-points): 5.1 min on 4 vCPUs (Intel Xeon)."]}}